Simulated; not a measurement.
{"material": "amorphous Ge₃₃In₁₁Te₅₆", "family": "infrared chalcogenide glasses", "design": {"base": "Te", "second": "In", "second_percent": 11, "third": "Ge", "third_percent": 33, "fourth": null, "fourth_percent": 0}, "nominal_atomic_percent": {"Ge": 33.0, "In": 11.0, "Te": 56.0}, "method": "One cell of this glass, which learned potentials quenched from the melt and DFT then relaxed. One cell's values scatter about the glass's. The melts were cooled under a load, which was chosen to bring six trial glasses near their measured densities. So fast a quench leaves more disorder than a real glass has, and the composition may really crystallise or unmix. VASP then calculated the cells in r²SCAN+rVV10 at one k-point, without spin. A learned potential proposes how the ions follow a strain or a field, and directions in which it slides are pinned. That can leave one cell's modulus a fifth too high. The moduli are Voigt's averages, an upper bound. Neighbours are counted within 0.4 Å of the sum of their covalent radii but not across four-membered rings, and their means are over the atoms. The mean bond length averages each kind of bond's median. The formation energy is from the elements' crystals and molecules, with no correction. The electrons' responses are plain r²SCAN's. The spectrum is of independent electrons on a finer mesh, with the empty bands raised by HSE06's shift. Tauc's line is fitted where α is 100,000 to 400,000 per cm. The index is at 1550 nm, from that spectrum alone. The index leaves out the defects' absorption, below the Tauc gap or under 0.25 eV in r²SCAN. A nearly gapless cell's index can be a fifth from the others'.", "check_against_measurements": {"summary": "Against measurements on chalcogenide films and glasses, this method's mean error, and its root-mean-square error in a change, were: density 3% low and 4% (32 cases, and 1 with no value); Young's modulus 14% low and 20% (32 cases); index 7% high and 11% (18 cases); dielectric constant κ 4% high and 24% (8 cases, and 2 with no value); Tauc gap 22% low and 29% (27 cases). Over amorphous materials of all sorts, they were 1% high and 2% for 50 bond lengths, and 1% high and 13% for 53 coordination numbers. Between like materials the Tauc gap did no better than predicting no change. There were too few cases to judge dielectric constant κ. No formation energy or thermal conductivity was compared.", "properties": {"density": {"bar": "met", "least_change_taken_as_resolved": "10%"}, "Young's modulus": {"bar": "missed, with an error in a change of 20%, against a bar of 13% and 44% for predicting no change", "least_change_taken_as_resolved": "22%"}, "refractive index": {"bar": "missed, with an error in a change of 11%, against a bar of 3.5% and 22% for predicting no change", "least_change_taken_as_resolved": "13%"}, "mean bond length": {"bar": "missed, with an error in a change of 2.7% among films, against a bar of 2% and 22% for predicting no change", "least_change_taken_as_resolved": "4%"}, "mean coordination number": {"bar": "missed, with an error in a change of 13% (15% among films), against a bar of 10% and 69% for predicting no change", "least_change_taken_as_resolved": "17%"}}, "failed": {"Tauc gap, between like materials": "an error in a change of 29%, against a bar of 9% and 24% for predicting no change"}}, "atoms_in_the_cell": {"Ge": 32, "In": 10, "Te": 55}, "density_g_per_cm3": 5.747, "youngs_modulus_gpa": 32.22, "mean_coordination": 3.052, "mean_bond_length_angstrom": 2.779, "formation_energy_ev_per_atom": -0.04, "refractive_index": 5.11, "bulk_modulus_gpa": 22.392, "shear_modulus_gpa": 12.784, "hse06_gap_between_levels_at_gamma_ev": 0.578, "failures": ["It gave no response to a field. Its gap in r²SCAN is under 0.25 eV, which is too narrow for a finite field."], "structure_from_the_learned_potential": {"cubic_cell_side_angstrom": 14.498, "positions_angstrom": {"Ge": [[13.698, 9.461, 1.206], [9.999, 2.96, 11.732], [9.029, 6.535, 6.604], [1.374, 6.916, 3.059], [9.696, 13.203, 10.546], [6.192, 11.369, 1.716], [11.962, 8.852, 2.933], [8.527, 1.934, 13.662], [11.316, 13.528, 1.823], [13.151, 11.66, 4.699], [6.839, 6.508, 9.47], [1.426, 0.151, 13.308], [14.087, 3.984, 5.319], [3.099, 3.666, 5.147], [7.69, 2.988, 2.728], [5.504, 11.069, 4.092], [2.587, 8.783, 0.192], [12.058, 12.736, 7.926], [5.181, 14.286, 13.949], [9.866, 10.314, 0.014], [4.056, 8.7, 11.522], [6.523, 2.889, 6.15], [5.004, 5.872, 1.113], [11.965, 8.879, 8.687], [5.42, 5.059, 12.497], [14.493, 7.363, 11.092], [8.399, 12.684, 13.684], [10.981, 0.83, 10.82], [0.478, 12.299, 14.162], [14.151, 3.295, 11.461], [11.776, 5.234, 9.325], [6.167, 9.213, 12.958]], "In": [[0.778, 10.964, 9.669], [1.359, 2.39, 1.722], [3.335, 1.923, 10.725], [11.653, 2.802, 2.473], [14.364, 1.4, 7.972], [2.544, 10.626, 6.106], [5.429, 14.092, 5.96], [6.629, 10.276, 7.563], [3.235, 4.941, 8.638], [9.01, 6.689, 2.439]], "Te": [[7.389, 6.77, 12.219], [12.901, 10.712, 13.535], [4.9, 8.985, 5.711], [12.879, 5.153, 3.38], [7.5, 12.163, 5.494], [12.124, 4.149, 12.914], [0.237, 9.47, 5.078], [5.291, 5.169, 6.531], [3.401, 13.837, 11.658], [1.841, 3.122, 12.874], [10.747, 14.145, 13.795], [9.217, 4.248, 9.546], [7.35, 13.709, 1.656], [13.954, 13.684, 1.871], [6.419, 1.117, 8.088], [7.515, 0.045, 11.771], [5.55, 11.436, 9.871], [3.197, 6.46, 12.77], [6.586, 5.438, 3.227], [4.586, 11.539, 14.207], [7.499, 9.209, 0.988], [2.601, 1.95, 7.961], [14.317, 13.282, 6.757], [13.388, 1.717, 0.435], [0.836, 1.832, 4.473], [10.251, 0.182, 8.19], [11.716, 7.402, 11.071], [2.957, 12.198, 8.391], [8.566, 8.469, 8.564], [12.617, 11.817, 10.309], [3.894, 8.096, 2.479], [9.112, 8.386, 4.66], [5.864, 3.151, 14.201], [5.242, 1.772, 4.141], [3.433, 12.754, 4.385], [0.328, 4.974, 9.562], [1.906, 10.184, 12.108], [0.219, 8.454, 8.565], [7.921, 10.507, 11.459], [11.109, 10.896, 6.385], [0.329, 7.21, 0.419], [4.216, 7.729, 9.049], [8.914, 3.318, 5.232], [13.681, 0.757, 10.757], [9.658, 4.134, 1.028], [1.426, 10.852, 1.716], [1.353, 5.731, 6.098], [10.385, 11.162, 2.58], [10.588, 0.588, 3.775], [11.725, 6.672, 7.025], [5.461, 3.704, 10.26], [10.937, 7.757, 0.601], [12.343, 2.959, 6.948], [2.907, 0.113, 1.12], [2.867, 4.657, 2.393]]}}, "structure_relaxed_by_dft": {"cubic_cell_side_angstrom": 14.472, "positions_angstrom": {"Ge": [[13.759, 9.413, 1.201], [9.831, 3.071, 11.624], [8.945, 6.426, 6.463], [1.363, 6.738, 2.945], [9.645, 13.209, 10.568], [6.162, 11.399, 1.764], [12.041, 8.757, 2.926], [8.473, 1.897, 13.61], [11.196, 13.463, 1.923], [12.855, 11.722, 4.727], [6.664, 6.327, 9.36], [1.267, 0.203, 13.398], [14.285, 4.015, 5.34], [3.305, 3.691, 4.828], [7.563, 3.113, 2.645], [5.449, 11.105, 4.134], [2.597, 8.817, 14.472], [12.017, 12.669, 8.101], [4.992, 14.298, 13.927], [9.804, 10.296, 0.076], [4.224, 8.638, 11.4], [6.655, 2.827, 6.202], [5.082, 6.219, 1.121], [11.806, 8.675, 8.588], [5.46, 5.025, 12.634], [0.033, 7.296, 10.873], [8.239, 12.699, 13.746], [10.895, 0.937, 10.736], [0.173, 12.508, 14.436], [14.089, 3.456, 11.405], [11.766, 4.902, 9.074], [6.432, 9.134, 12.9]], "In": [[0.711, 11.207, 9.554], [1.08, 2.515, 1.531], [3.304, 1.88, 10.756], [11.656, 2.772, 2.462], [14.456, 1.211, 8.005], [2.334, 10.71, 5.98], [5.028, 13.882, 6.385], [6.618, 10.223, 7.574], [3.273, 4.918, 8.54], [9.135, 6.679, 2.439]], "Te": [[7.492, 6.651, 12.275], [12.838, 10.714, 13.575], [4.811, 9.016, 5.69], [13.046, 5.102, 3.312], [7.363, 12.218, 5.602], [12.017, 4.451, 12.776], [14.391, 9.506, 4.809], [5.572, 5.175, 6.719], [3.214, 13.749, 11.704], [1.796, 3.235, 12.838], [10.693, 13.964, 13.83], [9.085, 4.187, 9.35], [7.284, 13.74, 1.794], [13.788, 13.547, 2.315], [6.546, 1.075, 8.139], [7.372, 0.094, 11.82], [5.872, 11.437, 9.994], [3.2, 6.389, 12.549], [6.564, 5.587, 3.227], [4.651, 11.554, 14.155], [7.41, 9.166, 1.086], [2.694, 1.885, 7.955], [0.06, 12.938, 7.049], [13.107, 1.833, 0.219], [1.18, 1.917, 4.439], [10.293, 0.295, 8.134], [11.703, 7.048, 10.993], [3.466, 12.121, 8.306], [8.434, 8.274, 8.551], [12.472, 11.924, 10.556], [3.776, 8.214, 2.47], [9.164, 8.397, 4.648], [5.932, 3.066, 14.338], [5.278, 1.671, 4.285], [3.386, 12.762, 4.218], [0.347, 4.902, 9.356], [2.04, 10.116, 11.921], [0.088, 8.6, 8.411], [8.424, 10.437, 11.61], [11.061, 10.638, 6.725], [0.398, 7.18, 0.289], [4.182, 7.789, 8.875], [8.989, 3.449, 5.177], [13.591, 0.883, 10.796], [9.624, 4.178, 1.109], [1.532, 10.824, 1.536], [1.564, 5.854, 6.095], [10.475, 11.062, 2.842], [10.294, 0.671, 3.724], [11.69, 6.528, 6.893], [5.458, 3.665, 10.379], [10.908, 7.821, 0.429], [12.469, 2.757, 6.796], [2.763, 0.227, 1.168], [2.959, 4.615, 2.162]]}}, "run_times": ["melt and quench on a learned NEP in LAMMPS, and an anneal on PET-MAD-S 1.6, 6 runs (96 to 103 atoms): 683 to 1,848 s each on 4 vCPUs (AMD EPYC).", "r²SCAN+rVV10 relaxation in VASP, 6 runs (96 to 103 atoms): 417 to 777 s each on 16 vCPUs (AMD EPYC, Intel Xeon).", "r²SCAN response to a field in VASP, with no result, 2 runs: 45 to 56 s each on 16 vCPUs (Intel Xeon).", "r²SCAN+rVV10 elastic constants in VASP, 6 runs (96 to 103 atoms): 702 to 1,306 s each on 16 vCPUs (AMD EPYC, Intel Xeon).", "HSE06 levels in VASP, 4 runs (96 to 103 atoms): 156 to 223 s each on 16 vCPUs (AMD EPYC, Intel Xeon).", "r²SCAN optical spectrum in VASP, 4 runs (96 to 103 atoms): 397 to 657 s each on 16 vCPUs (AMD EPYC, Intel Xeon).", "r²SCAN response to a field in VASP, 2 runs (101 to 103 atoms): 3,127 to 4,265 s each on 16 vCPUs (AMD EPYC).", "r²SCAN+rVV10 force constants in VASP, 2 runs (101 to 103 atoms): 468 to 706 s each on 16 vCPUs (Intel Xeon)."]}